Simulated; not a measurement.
{"formula": "SrYAgSeS2", "space_group": "Cmcm", "property": "electronic permittivity and Born charges", "method": {"name": "HSE06 perturbation theory, with the ions held, on the structure from r²SCAN", "program": "dft", "known_error": "In our tests of HSE06 on 19 crystals without moments, the electronic permittivity was typically 2% from the measured one, and at worst 35% too low."}, "notes": ["The indices and the reflectance, at normal incidence, hold well below the gap and above the vibrations, and the polarisability is by Clausius and Mossotti's relation. A single permittivity is a mean over directions, and the single index and the reflectance follow from the mean electronic permittivity. The principal indices are listed lowest first, and the birefringence is their spread.", "Tensors have x along a and y in the plane of a and b, and a Born tensor is that of the atom at its site's listed position, with a row for each direction of the field.", "The structure's stability wasn't tested in HSE06.", "The remaining notes are on the crystal's structure and ground state.", "r²SCAN puts Cu's and Ag's filled d levels too high, so such a compound's gap is typically 0.6 to 1.1 eV too narrow, and can close."], "caution": "Some of these results are doubtful; see the notes after them.", "structure": {"cell": {"a": 4.06, "b": 13.579, "c": 10.621}, "sites": [["Ag", "4c", 0, 0.4747, 0.25], ["Sr", "4c", 0, 0.765, 0.25], ["Y", "4a", 0, 0, 0], ["Se", "4c", 0, 0.0961, 0.25], ["S", "8f", 0, 0.3667, 0.0605]], "relaxed_in": "r²SCAN", "starting_structure": "a calculated one from the Open Quantum Materials Database"}, "values": {"electronic_permittivity": 5.66, "refractive_index": 2.38, "principal_refractive_indices": [2.288, 2.417, 2.431], "birefringence": 0.143, "reflectance_below_the_gap": 0.167, "electronic_polarisability_Å3_per_formula_unit": 21.3, "electronic_permittivity_tensor": [[5.91, 0, 0], [0, 5.24, 0], [0, 0, 5.84]], "born_charges_e": [{"site": "Ag", "mean": 0.5, "tensor": [[0.52, 0, 0], [0, 0.55, 0], [0, 0, 0.43]]}, {"site": "Sr", "mean": 2.81, "tensor": [[2.67, 0, 0], [0, 3.41, 0], [0, 0, 2.36]]}, {"site": "Y", "mean": 3.64, "tensor": [[4.36, 0, 0], [0, 2.35, 0.01], [0, -0.12, 4.19]]}, {"site": "Se", "mean": -2.23, "tensor": [[-2.06, 0, 0], [0, -2.04, 0], [0, 0, -2.6]]}, {"site": "S", "mean": -2.36, "tensor": [[-2.75, 0, 0], [0, -2.14, 0.28], [0, 0.38, -2.19]]}]}, "ground_state": {"method": "r²SCAN", "program": "dft", "energy_above_hull_meV_per_atom": 70, "magnetic_order": "none"}, "notes_on_the_results": {"notes": ["Those differ slightly, which adds to the error of any difference between the runs, and can by itself fail a check.", "The field's k-mesh was a little too coarse. So HSE06's response is corrected by two thirds of the change that r²SCAN shows from that mesh to a converged one, since HSE06's electronic permittivity changed by about that share in our tests. Uncorrected, the mean electronic permittivity is 5.57."]}, "run_times": {"this_property": ["HSE06 single point (12 atoms, 20 k-points): 10 s on 16 vCPUs (Intel Xeon).", "HSE06 DFPT permittivity and Born charges with their ground state (12 atoms, 20 k-points): 18 min on 16 vCPUs (Intel Xeon).", "r²SCAN DFPT permittivity and Born charges with their ground state (12 atoms, 20 k-points): 4.7 min on 4 vCPUs (Intel Xeon).", "r²SCAN DFPT permittivity and Born charges with their ground state (12 atoms, 81 k-points, further k-points of its own for the field's response): 39 s on 16 vCPUs (AMD EPYC).", "Together these used 5.3 vCPU-hours."]}}